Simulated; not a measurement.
{"formula": "BaGdCuTe3", "space_group": "Cmcm", "property": "magnetic ground state among collinear orders", "method": {"name": "r²SCAN+rVV10", "program": "dft", "known_error": "On compounds whose moments are Gd's in our tests, it told rightly whether a magnet has a net moment or is an antiferromagnet in 74 of 88, and gave a net moment to 14 of the 68 antiferromagnets. Its competing phases and elements may have used one too. Put on one zero, their energies agreed within 0.13 meV per atom in nine of ten, but about one magnetic run in fifty ended in another state."}, "notes": ["The moments are spins alone, and a site's is that within a sphere whose radius is about 0.4 of its atom's shortest bond.", "The values with spin–orbit coupling rest on a further run, with no atom moved and the spins started along c. All the others leave it out.", "Without spin–orbit coupling, a narrow gap in r²SCAN+rVV10 of a compound of Sb, Te, Hg or Tl can be too wide as well as too narrow.", "With spin–orbit coupling a gap in r²SCAN+rVV10 is usually too narrow, so it needn't be nearer the real one than the gap without."], "caution": "Some of these results are doubtful; see the notes after them.", "values": {"magnetic_order": "antiferromagnetic", "kind_of_order_is_decided_in_this_method": false, "net_moment_μB_per_formula_unit": 0.0, "site_moments_μB": {"Gd": [7.01, -7.01]}, "with_spin_orbit": {"sizes_of_spin_moments_μB": {"Gd": 6.99}}, "without_it_on_the_same_k_points": {"sizes_of_spin_moments_μB": {"Gd": 7.01}}, "list_of_orders": [{"order": "the ground state's order (spins opposed in none of the Gd–Gd pairs at 4.43 Å, all at 5.71 Å and none at 7.72 Å)", "energy_meV_per_magnetic_atom": -0.9}, {"order": "spins opposed in none of the Gd–Gd pairs at 4.43 Å, all at 5.71 Å and all at 7.72 Å", "energy_meV_per_magnetic_atom": -0.8}, {"order": "spins opposed in all of the Gd–Gd pairs at 4.43 Å, all at 5.71 Å and half at 7.72 Å", "energy_meV_per_magnetic_atom": -0.7}, {"order": "spins opposed in all of the Gd–Gd pairs at 4.43 Å, half at 5.71 Å and half at 7.72 Å", "energy_meV_per_magnetic_atom": -0.5}, {"order": "parallel spins", "energy_meV_per_magnetic_atom": 0}]}, "structure": {"cell": {"a": 4.427, "b": 14.799, "c": 11.428}, "sites": [["Ba", "4c", 0, 0.2513, 0.25], ["Gd", "4a", 0, 0, 0], ["Cu", "4c", 0, 0.5331, 0.25], ["Te", "4c", 0, 0.9306, 0.25], ["Te", "8f", 0, 0.3618, 0.5633]], "relaxed_in": "r²SCAN+rVV10", "starting_structure": "a calculated one from the Materials Project"}, "ground_state": {"method": "r²SCAN+rVV10", "program": "dft", "energy_above_hull_meV_per_atom": 0}, "notes_on_the_results": {"notes": ["By their coarse meshes of k-points, the list's energies can be several meV off.", "The lowest orders that were compared lie within 1 meV per magnetic atom of each other, so in this method the crystal would order only below about 10 K, if at all, unless other pairs of spins couple more strongly.", "The magnetic order is undecided, since the lowest states are too close to rank with confidence. One of them has a net moment of 7.0 μB per formula unit, and the values are for another. Spins are parallel out to 4.43 Å, and opposed in all of the Gd–Gd pairs at 5.71 Å and in all at 7.23 Å. The spins form alternating (001) layers, 5.7 Å apart. The pairs that Te bridges at over 140° are Gd–Te–Gd at 5.71 Å (140°), all opposed.", "This is the lowest state found from nine collinear starts. The list's distances and energies, per Gd, are from rougher runs with fewer k-points, on the structure relaxed from parallel spins. With the full k-points, and relaxed only where that promised a gain, this state lies 0.8 meV per Gd below parallel spins. Relaxing this order promised next to no gain, so its structure is the one to which the parallel start relaxed. The gap depends on the order: in r²SCAN+rVV10 and on the same k-points, another state, with a net moment of 7.0 μB per formula unit, has a gap that is 0.20 eV narrower. The list leaves out further states, from −0.4 up."]}}